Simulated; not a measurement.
{"formula": "Ni2V4O9", "space_group": "Cc", "property": "orbital make-up of the electronic states", "method": {"name": "r²SCAN+U (U = 2.4 eV on Ni and 1 eV on V), with Löwdin's projections of the states", "program": "our DFT code", "known_error": "In our tests on eleven compounds of Cr to Ni, VASP's U, which acts on other orbitals than our DFT code's, gave the d states 1 to 9 points more of the valence edge, in one made the lowest empty state another band's, and moved the d states' centre up by up to 0.4 eV and the anion's p down by up to 0.6 in the five where those were compared, while another choice of orbitals often changes a share by 10 to 60% of itself."}, "notes": ["Our DFT code projects the states on free atoms' orbitals, made orthogonal by Löwdin's method, and our own script averages over energy, so counts and shares are approximate.", "A shell's centre is the mean energy of the middle 80% of its filled states, over all its element's atoms, and its marks are the means around their 10% and 90% points. Its count includes its share of the bonds, so a formally empty shell has one too.", "What a shell has below the lowest energy that is counted, as in the 2s bands of N, O and F, is left out, so its count can be short.", "Energies are from the valence-band top, and states are counted down to −12 eV. A shell may have gaps between its marks, so its centre is a mean and needn't be a level. Weight in a distant band can pull a mark far out, and the centre too.", "The U lowers the filled states of the shell that it acts on and raises the empty ones, so these figures depend on its size.", "The shares of the highest filled and the lowest empty state are means over any states that are degenerate with them. Those within 0.3 eV can differ, since a flatter band nearby can outweigh that state.", "The rest of the states lies in shells that aren't named, such as most elements' outer s, or in no orbital, as between the atoms. Most metals' empty p shells aren't projected on, so their neighbours' counts and shares take in part of that weight.", "The remaining notes are on the crystal's structure and ground state.", "In our tests on oxides, the gap in r²SCAN with a U missed measured ones by 0.5 eV on average, and was about as often too wide as too narrow.", "r²SCAN+U can choose the wrong magnetic order, or give one to a crystal that really has none."], "caution": "The crystal's structure or ground state is in some doubt; see the notes after the results.", "structure": {"cell": {"a": 9.607, "b": 4.997, "c": 12.372, "beta": 94.31}, "sites": [["Ni", "4a", 0, 0.0028, 0], ["Ni", "4a", 0.169, 0.503, 0.8275], ["V", "4a", 0.1046, 0.4938, 0.0916], ["V", "4a", 0.2715, 0.0031, 0.4302], ["V", "4a", 0.3359, -0.001, 0.6642], ["V", "4a", 0.4394, 0.5002, 0.7685], ["O", "4a", 0.0192, 0.336, 0.7273], ["O", "4a", 0.0845, 0.1292, 0.3529], ["O", "4a", 0.1436, 0.3206, 0.9722], ["O", "4a", 0.1897, 0.1653, 0.5664], ["O", "4a", 0.2552, 0.3584, 0.1887], ["O", "4a", 0.3102, 0.1914, 0.7981], ["O", "4a", 0.3555, 0.3313, 0.3942], ["O", "4a", 0.4206, 0.1416, 0.0284], ["O", "4a", 0.4731, 0.3005, 0.6389]], "relaxed_in": "r²SCAN+U (U = 2.4 eV on Ni and 1 eV on V)", "starting_structure": "a calculated one from the Materials Project"}, "values": {"filled_shells": {"Ni 3d": {"electrons_per_atom": 8.2, "centre_eV": -3.87, "lower_mark_eV": -6.6, "upper_mark_eV": -2.2}, "V 3d": {"electrons_per_atom": 3.0, "centre_eV": -3.26, "lower_mark_eV": -6.6, "upper_mark_eV": -0.2}, "O 2p": {"electrons_per_atom": 5.0, "centre_eV": -4.6, "lower_mark_eV": -6.8, "upper_mark_eV": -2.3}}, "shares_within_0.3_eV_of_the_valence_band_top_percent": {"V 3d": 76, "O 2p": 19, "Ni 3d": 3, "the rest": 2}, "shares_within_0.3_eV_of_the_conduction_band_bottom_percent": {"V 3d": 79, "O 2p": 15, "Ni 3d": 4, "the rest": 2}, "shares_of_the_highest_filled_state_percent": {"V 3d": 75, "O 2p": 21, "Ni 3d": 2, "the rest": 2}, "shares_of_the_lowest_empty_state_percent": {"V 3d": 81, "O 2p": 12, "Ni 3d": 5, "the rest": 2}, "other_spins_edge_below_the_valence_band_top_eV": 1.41, "other_spins_edge_above_the_conduction_band_bottom_eV": 0.96, "top_and_bottom_have_opposite_spins": false}, "ground_state": {"method": "r²SCAN+U", "program": "our DFT code", "energy_above_hull_meV_per_atom": 29, "magnetic_order": "ferrimagnetic", "kind_of_order_is_decided_in_this_method": false}, "notes_on_the_results": {"notes": ["The remaining notes are on the crystal's structure and ground state.", "The magnetic order is undecided, since the lowest states are too close to rank with confidence.", "The electrons with a U may settle in several states, and this is the lowest that a search found in this cell."]}, "run_times": {"this_property": ["Our DFT code, r²SCAN+U single point with density of states (30 atoms, 147 k-points, 845-point k-mesh for the density of states, spin-polarised): 12 min on 16 vCPUs (AMD EPYC)."]}}